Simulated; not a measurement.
{"material": "amorphous SiO₂/largely crystalline HfO₂ with an oxide layer of 50% Hg and 50% Sn", "family": "dipole layers between amorphous silica and largely crystalline hafnia", "design": {"dopant": "Hg", "codopant": "Sn", "share": 50}, "added_cations_1e14_per_cm2": {"Hg": 3.63, "Sn": 3.63}, "method": "Learned potentials made this structure. NEP89 quenched the two films, and PET-MAD relaxed them, and then, with every mass set to 25 u, melted the middle of the stack at 5000 K, held it at 3200 K for 4.5 ps, cooled it to 1400 K in 9 ps and then to 100 K, and relaxed it. r²SCAN at 500 eV (PAW, Γ point, dipole correction) then relaxed it for up to 12 steps, towards 0.12 eV/Å. Atoms tagged 0 stayed where the potentials put them, and those tagged 2 moved as one body. The undoped stacks' and crystalline oxides' values were calculated beforehand in the DFT code, with the same PAW files. A threshold shift is the vacuum step of a blank, which is the same stack with a layer of HfO₂, less this stack's.", "check_against_measurements": "This method missed its check: for six elements, differences between mean shifts were 0.32 V off, where 0.25 was allowed and predicting no change gives 0.44. That supports a large change's direction, and not its size. The other quantities are unchecked. No measured shift was compared for Hg. No measured shift was compared for Sn.", "limits": "There is no silicon channel, gate metal or fixed charge, and the layer was put at the interface by hand. The potentials have no explicit long-range electrostatics. PET-MAD's energies favour large dipoles more than r²SCAN's do, so it probably exaggerates differences between layers. The slab's free faces can set its gap. The melt's height is fixed by an assumed volume for each oxide, which the added thickness mostly repeats.", "note": "This is one small glass. Its step scatters from glass to glass by 0.6 to 1.2 V, depending on the layer, so only the mean of many is a prediction. A state's shares are as the DFT code divides it among the atoms, and another division would give other shares.", "zero_of_the_shifts": "The blank only adds HfO₂ to HfO₂, which should shift nothing, yet its vacuum step lies 0.26 ± 0.05 V from that of the stack with no layer, for an unknown cause. So the zero of these shifts is unsure by about that much, and those from the blank were mostly more negative than the measured ones.", "threshold_shift_of_all_cells_V": {"mean": -0.387, "standard_error": 0.074, "cells": 104, "mean_from_the_stack_with_no_layer": -0.126}, "r2SCAN": {"vacuum_step_hafnia_less_silica_eV": -1.468, "slab_gap_eV": 3.13, "highest_filled_state_shares": {"O": 0.84, "Si": 0.01, "Hf": 0.02, "Hg": 0.12, "Sn": 0.01}, "lowest_empty_state_shares": {"O": 0.57, "Si": 0.03, "Hf": 0.04, "Hg": 0.2, "Sn": 0.16}, "threshold_shift_V": -0.918, "largest_force_left_eV_per_angstrom": 0.106, "dopants": {"Hg": {"effective_coordination_number": 2.16, "oxygen_bond_angstrom": 2.054, "share_of_its_oxygens_on_Si": 0.56, "share_of_its_oxygens_on_Hf": 0.33}, "Sn": {"effective_coordination_number": 4.78, "oxygen_bond_angstrom": 2.025, "share_of_its_oxygens_on_Si": 0.24, "share_of_its_oxygens_on_Hf": 0.53}}, "Si_O_Si_bridges": 44, "oxygens_on_one_Si": 8, "O_O_bonds": 0}, "structure_from_the_learned_potentials": {"cell_angstrom": [10.5, 10.5, 29.0], "elements": "O Si Si Si O O O Si O O O Si Si O Si O Si Si Si O Si O O Si O O O Si Si O O O O O Si O O Si O O Si O O O O Si O O Si O O O O Si O Si O O O Si Si O O Si O O O O O O O O Hf O O Hf O O O O Hf O O Hf Hf O Hf O O O Hf O Hf O O O O O Hf O Hf O O O Hf O O Hf O O Hf Hf O O Hf O O O O Hf Hf O O O O Hf O Hf O O Hf O O O Hf O O O Hf O Hf O O Hf O O Hg O O O O Sn O O Hg Hg Hg O Sn O Sn Sn O O", "tags": "11100011111001000110111001011001110001011000001100101011000001110010000121212211121221122211111221212111221211112122221122111122221211222222112111111111111111111111", "positions_angstrom": [[2.792, 4.886, 11.975], [2.597, 9.064, 11.593], [6.385, 7.401, 9.06], [1.159, 3.825, 5.861], [6.919, 7.622, 5.876], [6.469, 1.469, 6.098], [10.004, 4.151, 9.766], [8.931, 3.549, 10.838], [2.0, 9.512, 13.043], [0.02, 0.908, 10.37], [1.678, 9.513, 10.35], [8.874, 3.632, 6.186], [10.361, 4.846, 8.361], [5.426, 4.839, 11.66], [3.841, 4.795, 5.664], [1.033, 4.197, 7.447], [7.846, 0.888, 6.775], [7.316, 0.958, 9.862], [4.711, 9.927, 9.791], [4.77, 3.497, 5.265], [6.804, 5.666, 11.659], [1.481, 1.484, 12.653], [0.621, 6.213, 12.797], [8.081, 8.376, 6.76], [1.217, 0.791, 8.097], [8.1, 4.691, 11.586], [1.856, 8.238, 7.278], [2.241, 6.261, 12.681], [0.713, 10.346, 9.351], [8.982, 2.022, 6.479], [10.392, 9.069, 8.73], [6.881, 6.53, 13.0], [5.472, 8.524, 9.737], [8.166, 8.861, 13.167], [2.26, 1.358, 6.995], [3.602, 4.779, 7.263], [3.718, 9.927, 8.488], [0.035, 1.413, 11.934], [2.317, 4.683, 5.072], [7.824, 2.452, 10.286], [4.041, 4.12, 11.295], [7.567, 8.204, 8.319], [1.594, 2.268, 5.846], [10.159, 4.002, 5.234], [4.715, 6.122, 5.343], [6.066, 3.047, 6.148], [9.572, 0.454, 12.799], [7.928, 10.328, 10.846], [0.318, 7.854, 7.754], [0.245, 6.421, 8.527], [3.966, 9.873, 11.234], [8.157, 9.908, 6.219], [4.174, 2.578, 11.744], [4.162, 3.597, 8.206], [9.884, 2.879, 11.949], [8.111, 10.303, 12.473], [7.372, 3.883, 5.624], [3.384, 2.216, 7.807], [7.768, 0.681, 8.361], [3.17, 9.232, 7.111], [5.41, 7.195, 6.352], [3.892, 4.077, 9.691], [6.912, 6.462, 10.239], [2.246, 0.494, 13.703], [5.585, 6.609, 7.868], [2.811, 0.039, 6.218], [5.685, 0.738, 9.868], [9.612, 7.793, 6.633], [8.996, 4.578, 7.509], [4.389, 8.449, 6.421], [5.712, 3.369, 7.72], [2.75, 7.466, 11.679], [4.262, 0.015, 23.499], [7.726, 4.661, 15.433], [5.734, 0.016, 22.114], [8.764, 7.13, 19.727], [2.969, 8.773, 23.872], [8.254, 7.014, 21.92], [9.727, 0.373, 17.913], [4.361, 5.325, 20.204], [3.263, 3.587, 19.799], [8.257, 3.515, 21.921], [2.218, 8.722, 20.197], [4.262, 3.516, 23.502], [6.846, 5.268, 22.406], [4.78, 7.421, 18.887], [2.753, 6.515, 16.16], [5.729, 7.017, 22.112], [0.163, 1.765, 23.922], [0.162, 8.767, 23.925], [3.037, 0.075, 19.804], [4.816, 6.046, 16.516], [0.532, 1.832, 18.623], [1.77, 1.725, 20.287], [1.016, 5.38, 16.304], [3.008, 0.017, 21.914], [5.41, 8.764, 23.927], [1.723, 0.099, 18.259], [9.514, 3.515, 23.503], [1.927, 3.323, 18.291], [1.595, 5.27, 22.4], [7.088, 1.828, 20.283], [7.245, 0.193, 18.296], [9.576, 5.264, 19.88], [1.599, 1.768, 22.399], [0.478, 7.019, 22.109], [2.628, 5.918, 18.133], [6.849, 1.766, 22.407], [4.786, 3.636, 18.433], [4.238, 1.8, 20.08], [5.739, 1.746, 18.739], [8.432, 3.558, 19.693], [5.734, 3.517, 22.115], [9.63, 1.838, 20.083], [1.598, 8.768, 22.398], [0.483, 0.018, 22.109], [0.16, 5.267, 23.925], [5.407, 5.267, 23.928], [9.903, 3.497, 18.13], [5.688, 5.497, 18.643], [9.512, 7.016, 23.502], [8.26, 0.01, 21.922], [8.259, 1.479, 15.561], [10.448, 7.041, 18.363], [4.71, 10.232, 18.727], [8.567, 0.094, 19.826], [3.006, 3.518, 21.918], [9.516, 0.014, 23.501], [8.22, 5.268, 23.876], [8.223, 1.768, 23.877], [6.175, 8.797, 18.337], [2.966, 5.272, 23.871], [3.869, 0.649, 13.758], [5.495, 1.596, 16.703], [6.847, 8.766, 22.405], [3.002, 7.026, 21.916], [0.481, 3.518, 22.11], [2.97, 1.769, 23.871], [4.259, 7.018, 23.5], [5.41, 1.766, 23.928], [0.686, 5.114, 18.44], [9.695, 8.878, 16.187], [8.22, 8.766, 23.878], [3.081, 6.888, 19.826], [7.203, 8.844, 20.197], [7.205, 3.255, 18.01], [3.572, 1.181, 16.17], [1.751, 5.229, 20.291], [7.312, 6.944, 18.353], [6.873, 0.672, 13.06], [7.004, 5.07, 20.173], [8.289, 10.239, 16.412], [1.796, 0.729, 15.251], [6.702, 9.021, 16.45], [9.698, 7.604, 12.974], [5.878, 6.236, 14.745], [9.646, 5.051, 15.642], [5.692, 3.164, 14.405], [6.955, 2.894, 15.934], [2.898, 6.426, 14.16], [0.481, 8.961, 17.711], [5.3, 1.788, 13.094], [9.75, 8.972, 19.64], [2.112, 8.24, 16.748]]}, "structure_after_r2SCAN": {"cell_angstrom": [10.5, 10.5, 29.0], "elements": "O Si Si Si O O O Si O O O Si Si O Si O Si Si Si O Si O O Si O O O Si Si O O O O O Si O O Si O O Si O O O O Si O O Si O O O O Si O Si O O O Si Si O O Si O O O O O O O O Hf O O Hf O O O O Hf O O Hf Hf O Hf O O O Hf O Hf O O O O O Hf O Hf O O O Hf O O Hf O O Hf Hf O O Hf O O O O Hf Hf O O O O Hf O Hf O O Hf O O O Hf O O O Hf O Hf O O Hf O O Hg O O O O Sn O O Hg Hg Hg O Sn O Sn Sn O O", "tags": "11100011111001000110111001011001110001011000001100101011000001110010000121212211121221122211111221212111221211112122221122111122221211222222112111111111111111111111", "positions_angstrom": [[2.656, 4.854, 11.783], [2.55, 9.042, 11.561], [6.388, 7.389, 9.05], [1.159, 3.825, 5.861], [6.919, 7.622, 5.876], [6.469, 1.469, 6.098], [9.989, 4.138, 9.76], [8.926, 3.494, 10.817], [1.924, 9.472, 13.005], [-0.0, 0.943, 10.334], [1.659, 9.554, 10.334], [8.874, 3.632, 6.186], [10.361, 4.846, 8.361], [5.341, 5.0, 11.748], [3.841, 4.795, 5.664], [1.033, 4.197, 7.447], [7.846, 0.888, 6.775], [7.342, 0.849, 9.891], [4.699, 9.886, 9.796], [4.77, 3.497, 5.265], [6.818, 5.662, 11.626], [1.488, 1.478, 12.628], [0.574, 6.212, 12.806], [8.081, 8.376, 6.76], [1.217, 0.791, 8.097], [7.99, 4.565, 11.527], [1.856, 8.238, 7.278], [2.179, 6.214, 12.56], [0.693, 10.362, 9.334], [8.982, 2.022, 6.479], [10.392, 9.069, 8.73], [7.087, 6.543, 12.94], [5.46, 8.484, 9.748], [8.202, 9.053, 13.549], [2.26, 1.358, 6.995], [3.602, 4.779, 7.263], [3.718, 9.927, 8.488], [0.05, 1.433, 11.895], [2.317, 4.683, 5.072], [7.879, 2.324, 10.326], [4.029, 4.192, 11.271], [7.567, 8.204, 8.319], [1.594, 2.268, 5.846], [10.159, 4.002, 5.234], [4.715, 6.122, 5.343], [6.066, 3.047, 6.148], [9.605, 0.456, 12.749], [7.911, 10.202, 10.92], [0.318, 7.854, 7.754], [0.245, 6.421, 8.527], [3.941, 9.824, 11.23], [8.157, 9.908, 6.219], [4.176, 2.647, 11.705], [4.162, 3.597, 8.206], [9.909, 2.903, 11.955], [8.117, 10.351, 12.551], [7.372, 3.883, 5.624], [3.384, 2.216, 7.807], [7.768, 0.681, 8.361], [3.17, 9.232, 7.111], [5.41, 7.195, 6.352], [3.987, 4.13, 9.673], [6.935, 6.436, 10.205], [2.198, 0.443, 13.671], [5.585, 6.609, 7.868], [2.811, 0.039, 6.218], [5.706, 0.67, 9.907], [9.612, 7.793, 6.633], [8.996, 4.578, 7.509], [4.389, 8.449, 6.421], [5.712, 3.369, 7.72], [2.656, 7.444, 11.58], [4.468, -0.696, 23.143], [8.027, 4.004, 14.914], [5.94, -0.695, 21.758], [8.912, 6.38, 19.368], [3.175, 8.062, 23.515], [8.46, 6.303, 21.564], [9.9, -0.399, 17.536], [4.549, 4.593, 19.855], [3.426, 2.872, 19.444], [8.463, 2.804, 21.565], [2.397, 8.017, 19.859], [4.468, 2.805, 23.146], [7.052, 4.557, 22.05], [4.98, 6.733, 18.626], [2.958, 5.919, 15.894], [5.935, 6.306, 21.756], [0.369, 1.054, 23.566], [0.368, 8.056, 23.568], [3.206, -0.629, 19.44], [5.025, 5.449, 16.289], [0.71, 1.122, 18.208], [1.948, 1.034, 19.909], [1.284, 4.698, 15.934], [3.214, -0.694, 21.557], [5.616, 8.053, 23.571], [1.897, -0.601, 17.911], [9.72, 2.804, 23.146], [2.106, 2.619, 17.911], [1.801, 4.559, 22.044], [7.284, 1.134, 19.903], [7.425, -0.526, 17.918], [9.796, 4.551, 19.549], [1.805, 1.056, 22.043], [0.684, 6.308, 21.753], [2.8, 5.236, 17.82], [7.055, 1.055, 22.051], [4.929, 2.916, 18.069], [4.42, 1.087, 19.718], [5.918, 1.025, 18.389], [8.647, 2.872, 19.347], [5.94, 2.806, 21.759], [9.814, 1.118, 19.671], [1.804, 8.057, 22.042], [0.689, -0.694, 21.752], [0.366, 4.556, 23.569], [5.613, 4.556, 23.572], [10.073, 2.809, 17.756], [5.878, 4.759, 18.323], [9.718, 6.305, 23.146], [8.466, -0.701, 21.565], [8.447, 0.924, 15.38], [10.53, 6.308, 17.936], [4.9, 9.533, 18.388], [8.744, -0.622, 19.445], [3.212, 2.807, 21.562], [9.723, -0.698, 23.145], [8.426, 4.557, 23.519], [8.429, 1.057, 23.52], [6.348, 8.083, 18.001], [3.172, 4.561, 23.515], [3.825, 0.564, 13.656], [5.733, 0.918, 16.351], [7.053, 8.055, 22.049], [3.208, 6.314, 21.56], [0.687, 2.807, 21.753], [3.176, 1.058, 23.514], [4.465, 6.307, 23.144], [5.616, 1.055, 23.572], [0.868, 4.422, 18.07], [9.863, 8.222, 15.738], [8.426, 8.054, 23.522], [3.28, 6.191, 19.498], [7.389, 8.137, 19.836], [7.344, 2.768, 17.69], [3.696, 0.879, 16.082], [1.938, 4.511, 19.937], [7.487, 6.235, 17.975], [6.891, 0.807, 13.008], [7.241, 4.429, 19.85], [8.381, 9.545, 15.894], [1.803, 0.661, 15.231], [6.847, 8.282, 16.086], [9.701, 7.635, 13.234], [6.183, 5.967, 14.674], [9.939, 4.379, 15.205], [5.607, 2.957, 14.507], [7.151, 2.37, 15.656], [3.013, 6.239, 13.937], [0.566, 8.275, 17.374], [5.21, 1.762, 13.042], [9.923, 8.229, 19.281], [2.241, 7.59, 16.523]]}, "run_times": ["melt and quench of 2 cells with the learned potential PET-MAD, 64 runs (164 atoms): 2,399 to 5,592 s each on 4 vCPUs (AMD EPYC, Intel Xeon).", "r²SCAN relaxation, 123 runs (164 atoms): 128 to 1,615 s each on 16 vCPUs (AMD EPYC, Intel Xeon).", "HSE06 single point, 4 runs (164 atoms): 412 to 1,012 s each on 16 vCPUs (AMD EPYC, Intel Xeon)."]}